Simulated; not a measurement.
{"formula": "ZrTaN3", "space_group": "Pnma", "property": "relaxed structure and formation energy", "method": {"name": "r²SCAN", "program": "dft", "known_error": "On compounds other than oxides and halides in our tests, it missed measured formation enthalpies by 0.06 eV per atom and volumes by 1.6% on average. Its competing phases and elements may have used one too. Put on one zero, their energies agreed within 0.13 meV per atom in nine of ten, but about one magnetic run in fifty ended in another state."}, "notes": ["A learned potential took the relaxation's first steps, and DFT finished it. No distortion of lower symmetry was looked for, except any that an order of spins or orbitals brings, so the crystal may be unstable against one.", "The values with spin–orbit coupling rest on a further run, with no atom moved. All the others leave it out.", "The hull is built from a list of measured and predicted phases of these elements, in the same method. Most of those were relaxed by a learned potential and then loosely by DFT, which in a few left the potential's cell as it was.", "In our tests the cohesive energies of 22 transition metals missed by 0.4 eV per atom on average, and a compound carries its elements' errors in proportion.", "A label such as N1 counts that element's sites, in the structure's order.", "The formation energy is relative to ω-Zr (lower in r²SCAN than its usual form), bcc Ta and N₂ molecules.", "Our list of phases has no other structure of this formula, so none was compared."], "caution": "Some of these results are doubtful; see the notes after them.", "structure": {"cell": {"a": 5.736, "b": 3.095, "c": 12.09}, "sites": [["Zr", "4c", 0.158, 0.25, 0.2024], ["Ta", "4c", 0.2552, 0.25, 0.9499], ["N", "4c", 0.0323, 0.25, 0.3996], ["N", "4c", 0.1432, 0.25, 0.785], ["N", "4c", 0.3717, 0.25, 0.562]], "relaxed_in": "r²SCAN", "before_relaxation": {"source": "a calculated one from the Alexandria database", "space_group": "Pnma", "cell": {"a": 5.776, "b": 3.116, "c": 12.156}, "sites": [["Zr", "4c", 0.1556, 0.25, 0.2024], ["Ta", "4c", 0.2558, 0.25, 0.9506], ["N", "4c", 0.03, 0.25, 0.3999], ["N", "4c", 0.1435, 0.25, 0.7856], ["N", "4c", 0.3723, 0.25, 0.5617]]}}, "values": {"formation_energy_eV_per_atom": -1.468, "energy_above_hull_meV_per_atom": 54, "cohesive_energy_eV_per_atom": 7.07, "band_gap_eV": 0.16, "gap_is_direct": false, "least_direct_gap_eV": 0.17, "density_g_per_cm3": 9.72, "volume_Å3_per_atom": 10.73, "magnetic_order": "none", "formation_energy_with_spin_orbit_eV_per_atom": -1.465, "band_gap_with_spin_orbit_eV": 0.18, "least_direct_gap_with_spin_orbit_eV": 0.19, "dimensions_of_bonding": 3, "is_polar": false, "nearest_neighbours_Å": {"Ta–N": 2.06, "Zr–N": 2.17}, "neighbours": {"Zr": "8 N at 2.17 to 2.49 Å, 4 Zr at 3.09 Å and 5 Ta (1 at 3.10, 2 at 3.38 and 2 at 3.41 Å)", "Ta": "7 N at 2.06 to 2.42 Å, 6 Ta (2 at 3.09, 2 at 3.43 and 2 at 3.53 Å) and 5 Zr (1 at 3.10, 2 at 3.38 and 2 at 3.41 Å)", "N1": "3 Ta (2 at 2.06 and 1 at 2.42 Å, the nearest two 97° apart) and 2 Zr at 2.48 and 2.49 Å", "N2": "1 Ta at 2.09 Å and 4 Zr (2 at 2.17 and 2 at 2.32 Å)", "N3": "3 Ta (2 at 2.18 and 1 at 2.20 Å) and 2 Zr at 2.30 Å"}, "lowest_mixture_of_other_formulas": [{"formula": "Ta3N5", "space_group": "Cmcm", "share_of_atoms": 0.533, "formation_energy_eV_per_atom": -1.274, "structure_is_from": "the Materials Project"}, {"formula": "Zr3N4", "space_group": "Pnma", "share_of_atoms": 0.467, "formation_energy_eV_per_atom": -1.806, "structure_is_from": "the Materials Project"}], "energy_above_that_mixture_meV_per_atom": 54}, "notes_on_the_results": {"notes": ["With a gap as narrow as this crystal's, r²SCAN can put the wrong valley lowest, as it does in Ge.", "Through its 8 N, Zr shares faces with 4 Zr and 1 Ta, edges with 4 Ta, and corners with 4 Zr and 5 Ta. Through its 7 N, Ta shares a face with 1 Zr, edges with 4 Zr and 6 Ta, and corners with 5 Zr.", "No moments survive from a start with parallel spins.", "The band gap is indirect, from Γ to a point near k = (0.1, 0, 0). At their nearest, the two edges' k-points lie 0.10 Å⁻¹ apart. The least direct gap lies at Γ. Here k is in the reciprocal axes of the conventional cell.", "Spin–orbit coupling changes the gap by at most a third, and on average narrows the direct gaps by under a third of the least one, so the bands are taken not to be inverted by it.", "In r²SCAN, a gap as narrow as this crystal's is often half the real one, or less."]}, "run_times": {"relaxation_and_ground_state": ["The learned potential PET-MAD, first guess at the structure, which DFT may not use (20 atoms): 11 s on 4 vCPUs (AMD EPYC).", "r²SCAN single point, 6 runs (20 atoms): from 7 s (48 k-points, light settings) to 22 s (48 k-points) on 4 vCPUs, summing to 87 s.", "r²SCAN relaxation (20 atoms, 180 k-points, 7 steps): 54 s on 4 vCPUs (Intel Xeon Platinum 8488C).", "r²SCAN single point with band energies, 2 runs (20 atoms, 112 k-points): 17 s (bands at 11 k-points) and 37 s (bands at 142 k-points) on 4 vCPUs (Intel Xeon 6975P-C).", "r²SCAN+SOC single point with band energies (20 atoms, 48 k-points, bands at 15 k-points): 42 s on 4 vCPUs (AMD EPYC 9R45).", "r²SCAN+SOC single point with band energies (20 atoms, 48 k-points, with a search for the band edges over many further k-points): 17 s on 16 vCPUs (AMD EPYC).", "Together these used 21 vCPU-minutes."]}}